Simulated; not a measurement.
{"formula": "TeO2", "space_group": "P4_12_12", "property": "point defect", "of": {"defect": "F on O's site"}, "method": {"name": "r²SCAN supercell at one k-point, searched from several starting structures in PBEsol, corrected for its size, and set against HSE06's band edges, with the energies of the states that are stable or nearly so from a larger supercell of 96 atoms", "program": "VASP 6.6.1, with our DFT code for the band edges and the permittivity, and pydefect 0.10.1 for the correction", "known_error": "Twenty donors' levels were 0.15 eV from measured ones on average, but the seven deeper than 0.1 eV were 0.4 off and the worst 1.4; formation energies were 0.5 eV off for Schottky and Frenkel pairs, nearly all in halides, and a like calculation of neutral oxygen vacancies was 0.8 eV off; those tests had no larger supercell."}, "notes": ["Charges from +1 to −1 were calculated, in a supercell of 48 atoms whose images lie 9.7 Å apart. There, at one mean-value k-point, away from Γ, VASP relaxed ten defect structures with PBEsol, and then, with r²SCAN, the best at each charge that the defect held. A relaxation stops, often at its first step in the second functional, once it is predicted to gain under 4 meV more in the first or 8 meV in the second, and that gain is counted. One that runs out of steps may have up to 50 meV left. The size correction (after Kumagai and Oba) uses a static permittivity of 20 to 24 by axis.", "The remaining notes are on the crystal's structure and ground state.", "The gap in r²SCAN is typically 20 to 30% too narrow, by our tests."], "caution": "Some of these results are doubtful; see the notes after them.", "values": {"host_band_gap_eV": 4.16, "stable_charges": [1, -1], "transition_levels": [{"charges": "+1/-1", "above_valence_band_eV": 2.82, "below_conduction_band_eV": 1.33}], "formation_energy_with_fermi_level_at_valence_band_top_eV": {"+1": -1.71, "0": 1.33, "-1": 3.94}, "formation_energy_with_fermi_level_in_mid_gap_eV": 0.37, "growth_for_these_energies": {"favours_the_defect": "most", "chemical_potentials_from_elements_at_0_K_eV": {"F": -2.91, "O": -1.58}, "in_equilibrium_with": ["elemental Te", "solid Te₂O₃F₂ from the Materials Project"]}, "capture_of_a_carrier": {"charge_before": -1, "captures": "hole", "zero_phonon_line_eV": 2.61, "relaxation_energy_eV": 0.89, "mean_phonon_energy_meV": 49, "huang_rhys_factor": 18.3, "classical_barrier_to_nonradiative_capture_eV": 0.82, "emission_peak_if_radiative_eV": 1.72, "emission_width_at_300_K_eV": 0.57}}, "structure": {"cell": {"a": 4.845, "c": 7.704}, "sites": [["Te", "4a", 0.0299, 0.0299, 0], ["O", "8b", 0.1388, 0.262, 0.184]], "relaxed_in": "r²SCAN", "starting_structure": "a measured one from the Crystallography Open Database"}, "ground_state": {"method": "r²SCAN", "program": "our DFT code", "energy_above_hull_meV_per_atom": 0, "magnetic_order": "none"}, "notes_on_the_results": {"notes": ["Aligned by the mean electrostatic potential, HSE06's valence-band top lies 0.50 eV below r²SCAN's, and its conduction-band bottom 0.25 eV above r²SCAN's, whose gap is 3.41 eV with the supercell's settings. These values leave out spin–orbit coupling, which narrows the ground state's gap by 0.09 eV. Unless it is said below, a deep level stays put while those edges move, so its depth changes by that edge's shift.", "With r²SCAN, VASP also relaxed the states that are stable or nearly so in a larger supercell, of 96 atoms whose images lie 12.4 Å apart, and corrected them likewise. That changed their energies by +0.03 eV at +1, 0.00 eV at 0 and −0.02 eV at −1. The results include those changes, while the structures, the relaxation that follows a capture and any other state's energy are the first cell's. Counting from the valence-band top, the first cell alone gave (+1/−1) at 2.85 eV.", "The level (+1/−1) takes more than one electron at once (negative U), and there the charge 0 lies 0.21 eV higher.", "At a charge of +1, it has 1 Te at 1.97 Å, where O had 2 Te at 1.88 to 2.13 Å. At a charge of −1, it has 2 Te at 2.14 to 2.53 Å and 1 O at 2.47 Å, where O had 2 Te at 1.88 to 2.13 Å, and lies 1.1 Å off the site.", "At a charge of −1 the defect can capture a hole from the valence-band top, which frees 2.61 eV. The atoms then move, by 5.1 amu^½ Å in mass-weighted distance, and give 0.89 eV to phonons, so the emission peaks at 1.72 eV. Of that relaxation, 0.30 eV is the correction for the cell's size, mostly for the ions' polarisation beyond it. The motion and its forces are only those within the cell. By the forces that set off that motion, the phonons' mean energy is 49 meV, and so the Huang–Rhys factor is 18. That makes the band 0.49 eV wide at half its height in the cold, and 0.57 eV at 300 K. The two states' parabolas cross 0.82 eV up, which is the classical barrier to capture without light. Any error in HSE06's gap passes into these energies. This capture is at the level (0/−1), 2.61 eV above the valence-band top and 1.55 eV below the conduction-band bottom. That isn't among the levels above, since the state at a charge of 0 misses being stable by 0.21 eV where it comes nearest. In that state, with one unpaired electron and 64% of the atoms' spin on one Te, it has 1 Te at 2.12 Å and 1 O at 2.55 Å, where O had 2 Te at 1.88 to 2.13 Å and 1 O at 2.70 Å, and lies 0.6 Å off the site. Stiff modes rule the phonons' mean energy, so the Huang–Rhys factor is a lower bound. The hole is taken from its band's edge, though by this method it first traps itself in this crystal, by 0.36 eV, which would lower the zero-phonon line by as much. In our tests in GaN, this method's emission peaks were 0.15 to 0.9 eV too low.", "F₂ and O₂ are taken as no richer than at 1000 K and 1 bar, and all else is at 0 K. With the Fermi level less than 1.71 eV above the valence-band top, or less than 0.22 eV below the conduction-band bottom, its energy is below zero, so it would form until it had pushed the Fermi level back.", "Only the nearest neighbours are listed, so longer bonds may be left out. HSE06 often makes so wide a gap too narrow, by a few tenths of an eV or, in the widest, by over 2 eV, so levels may lie further from one edge or both than is given, and one just inside the true gap may be missed. The edges' error also passes into the formation energies of charged states, and of those with a shallow or localised carrier.", "Another form of this crystal is 1 meV per atom lower, so this one may be unstable to a distortion that this supercell can't hold."]}, "run_times": {"this_property": ["Our DFT code, r²SCAN single point (12 atoms, 75 k-points): 4 s on 4 vCPUs (AMD EPYC).", "Our DFT code, HSE06 single point with band energies (12 atoms, 32 k-points, bands at 2 k-points): 31 s on 16 vCPUs (Intel Xeon).", "Our DFT code, r²SCAN single point with band energies (12 atoms, 108 k-points, bands at 4 k-points): 9 s on 4 vCPUs (Intel Xeon).", "Our DFT code, r²SCAN DFPT Γ-point phonons, permittivity and Born charges with their ground state (12 atoms, 75 k-points, 75-point k-mesh for the density and further k-points of its own for the field's response): 18 s on 16 vCPUs (AMD EPYC).", "pydefect, finite-size charge corrections, 12 runs: 2 to 3 s each on 4 vCPUs (AMD EPYC), summing to 26 s.", "Its runs, timed or not, include those on the perfect crystal, and any on an element, but not those behind its hull of competing phases."]}}